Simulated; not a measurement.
{"formula": "Cs2SnBr5Cl", "space_group": "I4mm", "property": "band gap", "method": {"name": "HSE06, without phonons or spin–orbit coupling, but for the values that name the coupling", "program": "dft", "known_error": "In our tests on 31 oxides and halides of Zn, Cd, Ga, In, Ge, Sn or Sb, HSE06's gap was nearly always narrower than the measured one, by 0.55 eV on average."}, "notes": ["The change that spin–orbit coupling makes to the gap is from HSE06 made self-consistent with it."], "values": {"band_gap_eV": 2.46, "gap_type": "direct", "valence_top_at": "Γ", "conduction_bottom_at": "Γ", "least_direct_gap_eV": 2.46, "band_gap_with_spin_orbit_eV": 2.38, "least_direct_gap_with_spin_orbit_eV": 2.38}, "structure": {"cell": {"a": 7.563, "c": 10.735}, "sites": [["Cs", "4b", 0, 0.5, 0], ["Sn", "2a", 0, 0, 0.2506], ["Br", "2a", 0, 0, 0.006], ["Br", "8c", 0.2449, 0.2449, 0.2503], ["Cl", "2a", 0, 0, 0.4802]], "relaxed_in": "r²SCAN+rVV10", "starting_structure": "a calculated one from the Alexandria database"}, "ground_state": {"method": "r²SCAN+rVV10", "program": "dft", "energy_above_hull_meV_per_atom": 2, "band_gap_eV": 1.75, "band_gap_with_spin_orbit_eV": 1.69, "magnetic_order": "none"}, "run_times": {"this_property": ["HSE06 single point with band energies (9 atoms, 3×3×3 k-mesh, bands at 5 k-points): 20 s on 16 vCPUs (Intel Xeon).", "HSE06 single point (9 atoms, 16 k-points): 7 s on 16 vCPUs (Intel Xeon).", "HSE06+SOC single point (9 atoms, 16 k-points): 39 s on 16 vCPUs (Intel Xeon).", "Together these used 18 vCPU-minutes."]}}